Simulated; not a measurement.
{"formula": "Li2PuAu2Sb2", "space_group": "R-3m", "property": "relaxed structure and formation energy", "method": {"name": "r²SCAN", "program": "dft", "known_error": "On compounds of Pa to Cm in our tests, with or without rVV10, it missed over 50 measured formation enthalpies by 0.07 to 0.08 eV per atom and 147 volumes by 2.2% on average."}, "notes": ["A learned potential took the relaxation's first steps, and DFT finished it. No distortion of lower symmetry was looked for, except any that an order of spins or orbitals brings, so the crystal may be unstable against one.", "The values with spin–orbit coupling rest on a further run, with no atom moved and the spins started along c. All the others leave it out. With Pa to Cm we haven't tested the coupling's effect on the formation energy against measurement, and it can differ much between functionals and between programs.", "The hull is built from a list of measured and predicted phases of these elements, in the same method. Most of those were relaxed by a learned potential and then loosely by DFT, which in a few left the potential's cell as it was.", "In our tests the cohesive energies of 22 transition metals missed by 0.4 eV per atom on average, and a compound carries its elements' errors in proportion.", "In our tests the cohesive energies of Th to Cm missed by up to 1 eV per atom.", "The density takes Pu's mass number as 244.", "The states at the Fermi level are averaged over about 0.1 eV.", "Our list of phases has no other structure of this formula, so none was compared.", "A partly filled 5f shell has several states in r²SCAN, and a calculation can end in one that is up to 0.1 eV per atom above the lowest, with another gap and another ranking of the magnetic orders. In our tests, r²SCAN's volumes for metals with moments on plutonium ran from 6% too small to 10% too large.", "The moments on plutonium are the spins alone, without the orbital moment, which opposes the spin and is usually as large or larger. The real moments on plutonium, and their order, may be quite different, and in many such metals they vanish. With five 5f electrons plutonium's real moment is about 1 μB at most, and with six it is zero, so a larger spin here doesn't mean a larger real moment.", "Plutonium has no stable isotope, so this crystal is radioactive.", "DFT can miss strong correlation in the 5f bands of plutonium, so the real states at the Fermi level may be quite different.", "r²SCAN can give a metal moments that are too large, or that the real one lacks, and can choose the wrong order."], "structure": {"cell": {"a": 4.536, "c": 24.715}, "sites": [["Li", "6c", 0, 0, 0.1434], ["Pu", "3a", 0, 0, 0], ["Au", "6c", 0, 0, 0.4418], ["Sb", "6c", 0, 0, 0.2598]], "relaxed_in": "r²SCAN", "before_relaxation": {"source": "a calculated one from the Alexandria database", "space_group": "R-3m", "cell": {"a": 4.549, "c": 24.686}, "sites": [["Li", "6c", 0, 0, 0.1439], ["Pu", "3a", 0, 0, 0], ["Au", "6c", 0, 0, 0.4417], ["Sb", "6c", 0, 0, 0.2624]]}}, "values": {"formation_energy_eV_per_atom": -0.676, "energy_above_hull_meV_per_atom": 0, "cohesive_energy_eV_per_atom": 3.29, "band_gap_eV": 0.0, "states_at_fermi_level_per_eV_per_atom": 0.52, "unenhanced_sommerfeld_coefficient_mJ_per_K2_per_mol_of_atoms": 1.22, "density_g_per_cm3": 10.13, "volume_Å3_per_atom": 20.97, "magnetic_order": "antiferromagnetic", "kind_of_order_is_decided_in_this_method": true, "net_moment_μB_per_formula_unit": 0.0, "formation_energy_with_spin_orbit_eV_per_atom": -0.667, "band_gap_with_spin_orbit_eV": 0.0, "states_at_fermi_level_with_spin_orbit_per_eV_per_atom": 0.39, "dimensions_of_bonding": 3, "is_polar": false, "nearest_neighbours_Å": {"Au–Sb": 2.76, "Li–Au": 2.76, "Pu–Sb": 3.19}, "neighbours": {"Li": "3 Au at 2.76 Å, 3 Li at 2.86 Å, 4 Sb (1 at 2.88 and 3 at 3.14 Å) and 1 Pu at 3.54 Å [3 more Au at 3.30 Å]", "Pu": "6 Sb at 3.19 Å and 2 Li at 3.54 Å", "Au": "3 Li at 2.76 Å, 3 Sb at 2.76 Å and 1 Au at 2.88 Å", "Sb": "3 Au at 2.76 Å, 4 Li (1 at 2.88 and 3 at 3.14 Å) and 3 Pu at 3.19 Å"}, "shortest_distances_of_other_pairs_Å": {"Pu–Au": 3.75}, "lowest_mixture_of_other_formulas": [{"formula": "LiAuSb", "space_group": "F-43m", "share_of_atoms": 0.363, "formation_energy_eV_per_atom": -0.502, "structure_is_from": "Alexandria"}, {"formula": "Li3Au5", "space_group": "Cmmm", "share_of_atoms": 0.264, "formation_energy_eV_per_atom": -0.457, "structure_is_from": "OQMD"}, {"formula": "PuSb", "space_group": "Fm-3m", "share_of_atoms": 0.242, "formation_energy_eV_per_atom": -1.025, "structure_is_from": "the Materials Project"}, {"formula": "Li3PuSb2", "space_group": "P-3m1", "share_of_atoms": 0.132, "formation_energy_eV_per_atom": -0.869, "structure_is_by_analogy": true}], "energy_above_that_mixture_meV_per_atom": -11}, "notes_on_the_results": {"notes": ["The formation energy is relative to bcc Li, distorted δ-Pu (not its usual form, antiferromagnetic in r²SCAN, unlike the real metal), fcc Au and rhombohedral Sb."]}, "run_times": {"relaxation_and_ground_state": ["The learned potential PET-OMat, first guess at the structure, which DFT may not use (7 atoms): 8 s on 4 vCPUs (AMD EPYC).", "r²SCAN single point, 4 runs (spin-polarised): from 12 s (7 atoms, 64 k-points) to 58 s (7 atoms, 722 k-points) on 4 vCPUs (AMD EPYC), summing to 1.8 min.", "r²SCAN single point, 6 runs (spin-polarised): from 13 s (14 atoms, 128 k-points, light settings) to 2.3 min (14 atoms, 288 k-points) on 16 vCPUs, summing to 4.6 min.", "r²SCAN relaxation, 2 runs (spin-polarised): 39 s (7 atoms, 256 k-points, 6 steps) and 5.6 min (14 atoms, 392 k-points, 4 steps) on 16 vCPUs (Intel Xeon).", "r²SCAN relaxation (14 atoms, 288 k-points, spin-polarised, 4 steps): 3.7 min on 32 vCPUs (AMD EPYC).", "r²SCAN single point with band energies (14 atoms, 288 k-points, bands at 227 k-points, spin-polarised): 2.4 min on 16 vCPUs (Intel Xeon).", "r²SCAN single point with density of states (14 atoms, 72 k-points, 576-point k-mesh for the density of states, spin-polarised): 28 s on 16 vCPUs (AMD EPYC).", "r²SCAN+SOC single point with density of states (14 atoms, 72 k-points, 576-point k-mesh for the density of states): 17 min on 16 vCPUs (Intel Xeon).", "Together these used 10 vCPU-hours."]}}